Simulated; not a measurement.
{"formula": "ZrTiSe4", "space_group": "P2/m", "property": "electron–phonon coupling and superconductivity", "method": {"name": "An attempt at harmonic phonons and their coupling to the electrons by linear response in r²SCAN, without spin–orbit coupling", "program": "dft", "known_error": "In our tests on 39 superconductors it gave 0.3 to 5.5 times the measured transition temperature, and typically 1.3 times, on 20 its λ was typically 1.5 times the value inferred from experiment, and a few metals that hardly superconduct, or don't, got transitions of up to 12 K."}, "notes": ["The run wasn't on the structure given, but on the one to which it relaxes again in r²SCAN without dispersion forces."], "caution": "The crystal's structure or ground state is in some doubt; see the notes after the results.", "values": {"electron_phonon_coupling_lambda": null, "superconducting_temperature_K": null}, "structure": {"cell": {"a": 6.37, "b": 3.675, "c": 6.113, "beta": 90.06}, "sites": [["Zr", "1a", 0, 0, 0], ["Ti", "1e", 0.5, 0.5, 0], ["Se", "2m", 0.3456, 0, 0.248], ["Se", "2n", 0.1787, 0.5, 0.7436]], "relaxed_in": "r²SCAN+rVV10", "starting_structure": "a calculated one from the Materials Project"}, "ground_state": {"method": "r²SCAN+rVV10", "program": "dft", "energy_above_hull_meV_per_atom": 20, "magnetic_order": "none"}, "notes_on_the_results": {"notes": ["No value is given. On its mesh of k-points, and without spin–orbit coupling, r²SCAN gives it a gap of about 0.2 eV, so the linear response wasn't started. The crystal may be a semiconductor, or a semimetal whose small pockets that mesh misses.", "The remaining notes are on the crystal's structure and ground state.", "The ground state's bands, in r²SCAN+rVV10, touch or overlap only slightly, and that functional can close a real gap."]}, "run_times": {"this_property": ["r²SCAN single point, 2 runs (6 atoms): 4 s (60 k-points) and 7 s (256 k-points) on 4 vCPUs (AMD EPYC).", "r²SCAN relaxation, 2 runs (6 atoms): 5 s (224 k-points, 2 steps) and 7 s (240 k-points, 6 steps) on 16 vCPUs.", "Together these used 3.9 vCPU-minutes."]}}